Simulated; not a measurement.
{"formula": "Cs3NaPb2F9", "space_group": "P-3m1", "property": "plasma frequency and Fermi velocity", "method": {"name": "r²SCAN", "program": "The DFT code and BoltzTraP2 26.3.1", "known_error": "In our tests on 28 metals, its plasma frequencies missed the measured ones by 13% in the median and were mostly too high, most of all in the magnets Fe and FeSn, at 1.7 and 2.6 times the measured."}, "notes": ["BoltzTraP2 interpolated the bands from 231 irreducible k-points. The sums over the Fermi surface are at 300 K, without spin–orbit coupling. The plasma frequency is Drude's, unscreened. All electrons are taken to have one mean free path λ, which isn't calculated. Correlations that make electrons heavier are left out."], "caution": "The crystal's structure or ground state is in some doubt; see the notes after the results.", "structure": {"cell": {"a": 6.552, "c": 8.079}, "sites": [["Cs", "1a", 0, 0, 0], ["Cs", "2d", "1/3", "2/3", 0.3451], ["Na", "1b", 0, 0, 0.5], ["Pb", "2d", "1/3", "2/3", 0.8228], ["F", "3e", 0.5, 0, 0], ["F", "6i", 0.1684, 0.8316, 0.6637]], "relaxed_in": "r²SCAN", "starting_structure": "a calculated one from the Alexandria database"}, "values": {"plasma_frequency_eV": 1.21, "rms_fermi_velocity_1e5_m_per_s": 2.21, "resistivity_times_mean_free_path_1e-16_ohm_m2": 75.7, "lowest_plasma_frequency_eV": 0.3, "highest_plasma_frequency_eV": 1.46, "resistivity_times_mean_free_path_along_best_axis_1e-16_ohm_m2": 51.6, "resistivity_times_mean_free_path_along_worst_axis_1e-16_ohm_m2": null}, "ground_state": {"method": "r²SCAN", "program": "dft", "energy_above_hull_meV_per_atom": 27, "magnetic_order": "none"}, "notes_on_the_results": {"notes": ["The plasma frequency is 1.46 eV in the ab plane and 0.30 along c, with a root mean square of 1.21. On their own k-mesh, these sums have 0.23 states per eV and atom at the Fermi level.", "The resistivity times λ is 51.6 × 10⁻¹⁶ Ω m² in the ab plane and 1100 along c, with a harmonic mean of 75.7. A product of over 999 isn't given as a value, since it is only rough, and the k-mesh's noise can make it far too low.", "The remaining notes are on the crystal's structure and ground state.", "The ground state's Fermi level lies about 0.4 eV below a gap of about 4.3 eV, with 1 hole between them for every 15 atoms.", "In our runs, under 1% of the halogen-rich crystals that began from a measured structure were metals without moments. So the real crystal may distort, split its valences or take moments, and have a gap, though HSE06 seldom opened one in such a metal's own structure."]}, "run_times": {"this_property": ["r²SCAN single point with band energies, 5 runs (15 atoms, 144 k-points): from 10 s (bands at 320 k-points) to 22 s (bands at 231 k-points) on 16 vCPUs, summing to 88 s.", "BoltzTraP2, band interpolation and Boltzmann transport, 3 runs (15 atoms): from 2 s (2 bands, 231 irreducible k-points) to 3 s (1 band, 94 irreducible k-points) on 4 vCPUs (Intel Xeon), summing to 8 s.", "Together these used 24 vCPU-minutes."]}}